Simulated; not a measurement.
{"formula": "GeF3", "space_group": "Fm-3m", "property": "effective masses", "method": {"name": "r²SCAN without spin–orbit coupling or phonons, as the bare bands' conductivity masses, averaged over each edge's carriers at 300 K", "program": "The DFT code and BoltzTraP2 26.3.1", "known_error": "In our tests against HSE06 with spin–orbit coupling, r²SCAN's mean masses were 8% off for the electrons of 12 semiconductors and 13% off for the holes of nine, which were mostly too light."}, "notes": ["The distance to the next band is the least at one k-point, among the states within 0.1 eV of the edge.", "The remaining notes are on the crystal's structure and ground state.", "The gap of a halide in r²SCAN is typically 25 to 35% too narrow, by our tests."], "caution": "The crystal's structure or ground state is in some doubt; see the notes after the results.", "values": {"electron_mass_mₑ": 0.54, "electron_density_of_states_mass_mₑ": 1.3, "effective_density_of_conduction_states_at_300_K_per_cm3": 3.9e+19, "conduction_bottom_at": "L", "distance_to_the_next_conduction_band_eV": 2.58, "hole_mass_mₑ": 1.4, "hole_density_of_states_mass_mₑ": 7.4, "effective_density_of_valence_states_at_300_K_per_cm3": 5e+20, "valence_top_at": "X", "distance_to_the_next_valence_band_eV": 1.98}, "structure": {"cell": {"a": 8.053}, "sites": [["Ge", "4a", 0, 0, 0], ["Ge", "4b", 0.5, 0.5, 0.5], ["F", "24e", 0.2241, 0, 0]], "relaxed_in": "r²SCAN", "starting_structure": "a calculated one, made by putting other elements into a structure from the Materials Project or the Crystallography Open Database and relaxing it with the learned potential PET-OMat"}, "ground_state": {"method": "r²SCAN", "program": "dft", "energy_above_hull_meV_per_atom": 34, "magnetic_order": "none"}, "notes_on_the_results": {"notes": ["The remaining notes are on the crystal's structure and ground state.", "Only estimates put some other structures of this formula higher, so one may still be lower. They rest partly on a stored DFT result in the DFT code's r²SCAN+rVV10, shifted by a fit to the scale of the DFT code's r²SCAN, and partly on a structure that a learned potential relaxed, and DFT didn't."]}, "run_times": {"this_property": ["r²SCAN single point with band energies, 3 runs (8 atoms, 4×4×4 k-mesh): from 7 s (bands at 22 k-points) to 12 s (bands at 121 k-points) on 4 vCPUs (AMD EPYC), summing to 28 s.", "r²SCAN single point with band energies, 3 runs (8 atoms, 4×4×4 k-mesh): from 4 s (bands at 246 k-points) to 10 s (bands at 320 k-points) on 16 vCPUs (AMD EPYC), summing to 20 s.", "BoltzTraP2, band interpolation and Boltzmann transport (8 atoms, 2 bands, 393 irreducible k-points): 15 s on 4 vCPUs (AMD EPYC).", "Together these used 8.2 vCPU-minutes."]}}